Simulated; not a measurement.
{"material": "amorphous Sc₀.₉La₀.₁O₀.₉₁N₀.₃₉ on GaN", "family": "amorphous insulators on GaN and silicon carbide", "design": {"channel": "GaN", "host": "Sc", "guest": "La", "share": 0.1, "nitrogen": 0.3}, "what": "one periodic stack of amorphous Sc₀.₉La₀.₁O₀.₉₁N₀.₃₉ and GaN(0001), with two interfaces", "formula": "Ga120La5Sc45H18N142O51", "method": "Quenched from the melt with the learned potential PET-MAD, and partly relaxed in r²SCAN with the channel's inner planes held. The barriers use this stack's line-up, HSE06 edges for the channel, and dielectric-dependent PBE0 edges for the vibrating glass. The channel is two mirrored halves, whose backs are capped with hydrogen and face each other across a gap.", "check_against_measurements": {"summary": "Barriers for holes were compared with 18 photoemission values from three groups, mostly of simple oxides on GaN. A change of insulator within one group's values was 0.63 eV off, against 1.03 eV for predicting no change, but among the metal oxides alone it was hardly better than predicting no change. Barriers for electrons failed the same check (1.6 eV off, no better than no change), and oxynitrides, the interface's own dipole and the other properties are unchecked.", "properties": {"barrier for holes": {"bar": "missed, with an error in a change of 0.63 eV, where 0.5 was allowed and predicting no change gives 1.03", "least_change_taken_as_resolved": "0.65 eV"}}, "failed": {"barrier for electrons": "an error in a change of 1.63 eV, against a bar of 0.50 and 1.60 for predicting no change"}}, "known_limit": "Against 12 measured cases on GaN and SiC, ten of this method's conduction edges were within about 0.8 eV, as often high as low. MgO's was about 3 eV too low, and that of an oxide of Al and Ti 1.5 eV too high. So a change in the barrier for electrons between insulators was no better than predicting none.", "caveats": ["By our own rule, a cell is partly crystallised if its cations' strongest Bragg peak is over half a perfect crystal's. Glassy ones have 0.15 to 0.4 of it, and some lie between.", "The hybrid's gaps of these glasses can miss those of real films by about 2 eV either way. Silica's is 9.9 eV against a measured 8.9 (Afanas'ev and Stesmans, 2000), and MgO's barriers on GaN are 2.3 eV for holes and 0.1 for electrons, against a measured 1.2 and 2.8 (Supardan and colleagues, 2019)."], "quench_ps": 13.8, "partly_crystallised": false, "strongest_bragg_peak_of_the_cations": 0.486, "barriers_ev": {"electrons": 0.768, "holes": -0.062}, "r2scan_gap_at_one_k_point_ev": 1.784, "largest_force_left_ev_angstrom": 0.105, "structure_from_learned_potential": {"lattice_angstrom": [[9.567, 5.524, 0.0], [-9.567, 5.524, 0.0], [0.0, 0.0, 46.923]], "sites_fractional": [["Ga", 0.0051, 0.5072, 0.5995], ["Ga", 0.174, 0.8398, 0.5968], ["Ga", 0.0045, 0.0072, 0.5973], ["Ga", 0.1693, 0.3387, 0.598], ["Ga", 0.3388, 0.6748, 0.5981], ["Ga", 0.3366, 0.1728, 0.5981], ["Ga", 0.5025, 0.5027, 0.5946], ["Ga", 0.6714, 0.8421, 0.5966], ["Ga", 0.5063, 0.0071, 0.5983], ["Ga", 0.6727, 0.3397, 0.5975], ["Ga", 0.8416, 0.6748, 0.5986], ["Ga", 0.8387, 0.1743, 0.5996], ["N", 0.1706, 0.6707, 0.5848], ["N", 0.3397, 0.0062, 0.5842], ["N", 0.1706, 0.174, 0.5838], ["N", 0.3353, 0.5062, 0.5843], ["N", 0.5027, 0.8395, 0.5841], ["N", 0.5054, 0.3371, 0.5834], ["N", 0.6724, 0.6729, 0.5842], ["N", 0.8384, 0.0088, 0.5845], ["N", 0.6721, 0.1722, 0.5847], ["N", 0.8396, 0.5066, 0.5847], ["N", 0.0068, 0.8405, 0.584], ["N", 0.0035, 0.3406, 0.5851], ["Ga", 0.1667, 0.6666, 0.5427], ["Ga", 0.3345, 0.001, 0.5426], ["Ga", 0.1673, 0.1677, 0.5425], ["Ga", 0.3328, 0.5006, 0.5424], ["Ga", 0.5, 0.8341, 0.5424], ["Ga", 0.5006, 0.333, 0.5421], ["Ga", 0.6682, 0.6678, 0.5424], ["Ga", 0.8344, 0.0018, 0.5427], ["Ga", 0.6675, 0.1672, 0.5429], ["Ga", 0.8344, 0.5009, 0.5429], ["Ga", 0.0007, 0.8342, 0.5425], ["Ga", 0.0001, 0.3342, 0.5431], ["N", 0.0, 0.5, 0.529], ["N", 0.1667, 0.8333, 0.529], ["N", 0.0, 0.0, 0.529], ["N", 0.1667, 0.3333, 0.529], ["N", 0.3333, 0.6667, 0.529], ["N", 0.3333, 0.1667, 0.529], ["N", 0.5, 0.5, 0.529], ["N", 0.6667, 0.8333, 0.529], ["N", 0.5, 0.0, 0.529], ["N", 0.6667, 0.3333, 0.529], ["N", 0.8333, 0.6667, 0.529], ["N", 0.8333, 0.1667, 0.529], ["Ga", 0.0, 0.5, 0.4873], ["Ga", 0.1667, 0.8333, 0.4873], ["Ga", 0.0, 0.0, 0.4873], ["Ga", 0.1667, 0.3333, 0.4873], ["Ga", 0.3333, 0.6667, 0.4873], ["Ga", 0.3333, 0.1667, 0.4873], ["Ga", 0.5, 0.5, 0.4873], ["Ga", 0.6667, 0.8333, 0.4873], ["Ga", 0.5, 0.0, 0.4873], ["Ga", 0.6667, 0.3333, 0.4873], ["Ga", 0.8333, 0.6667, 0.4873], ["Ga", 0.8333, 0.1667, 0.4873], ["N", 0.1667, 0.6667, 0.4736], ["N", 0.3333, 1.0, 0.4736], ["N", 0.1667, 0.1667, 0.4736], ["N", 0.3333, 0.5, 0.4736], ["N", 0.5, 0.8333, 0.4736], ["N", 0.5, 0.3333, 0.4736], ["N", 0.6667, 0.6667, 0.4736], ["N", 0.8333, 1.0, 0.4736], ["N", 0.6667, 0.1667, 0.4736], ["N", 0.8333, 0.5, 0.4736], ["N", 0.0, 0.8333, 0.4736], ["N", 1.0, 0.3333, 0.4736], ["Ga", 0.1667, 0.6667, 0.4319], ["Ga", 0.3333, 1.0, 0.4319], ["Ga", 0.1667, 0.1667, 0.4319], ["Ga", 0.3333, 0.5, 0.4319], ["Ga", 0.5, 0.8333, 0.4319], ["Ga", 0.5, 0.3333, 0.4319], ["Ga", 0.6667, 0.6667, 0.4319], ["Ga", 0.8333, 1.0, 0.4319], ["Ga", 0.6667, 0.1667, 0.4319], ["Ga", 0.8333, 0.5, 0.4319], ["Ga", 0.0, 0.8333, 0.4319], ["Ga", 1.0, 0.3333, 0.4319], ["N", 0.0, 0.5, 0.4183], ["N", 0.1667, 0.8333, 0.4183], ["N", 0.0, 0.0, 0.4183], ["N", 0.1667, 0.3333, 0.4183], ["N", 0.3333, 0.6667, 0.4183], ["N", 0.3333, 0.1667, 0.4183], ["N", 0.5, 0.5, 0.4183], ["N", 0.6667, 0.8333, 0.4183], ["N", 0.5, 0.0, 0.4183], ["N", 0.6667, 0.3333, 0.4183], ["N", 0.8333, 0.6667, 0.4183], ["N", 0.8333, 0.1667, 0.4183], ["Ga", 0.0, 0.5, 0.3766], ["Ga", 0.1667, 0.8333, 0.3766], ["Ga", 0.0, 0.0, 0.3766], ["Ga", 0.1667, 0.3333, 0.3766], ["Ga", 0.3333, 0.6667, 0.3766], ["Ga", 0.3333, 0.1667, 0.3766], ["Ga", 0.5, 0.5, 0.3766], ["Ga", 0.6667, 0.8333, 0.3766], ["Ga", 0.5, 0.0, 0.3766], ["Ga", 0.6667, 0.3333, 0.3766], ["Ga", 0.8333, 0.6667, 0.3766], ["Ga", 0.8333, 0.1667, 0.3766], ["N", 0.1667, 0.6667, 0.3629], ["N", 0.3333, 1.0, 0.3629], ["N", 0.1667, 0.1667, 0.3629], ["N", 0.3333, 0.5, 0.3629], ["N", 0.5, 0.8333, 0.3629], ["N", 0.5, 0.3333, 0.3629], ["N", 0.6667, 0.6667, 0.3629], ["N", 0.8333, 1.0, 0.3629], ["N", 0.6667, 0.1667, 0.3629], ["N", 0.8333, 0.5, 0.3629], ["N", 0.0, 0.8333, 0.3629], ["N", 1.0, 0.3333, 0.3629], ["H", 0.3333, 1.0, 0.3412], ["H", 0.1667, 0.1667, 0.3412], ["H", 0.3333, 0.5, 0.3412], ["H", 0.5, 0.8333, 0.3412], ["H", 0.6667, 0.6667, 0.3412], ["H", 0.6667, 0.1667, 0.3412], ["H", 0.8333, 0.5, 0.3412], ["H", 0.0, 0.8333, 0.3412], ["H", 1.0, 0.3333, 0.3412], ["Ga", 0.996, 0.4949, 0.9992], ["Ga", 0.1605, 0.8229, 0.9996], ["Ga", 0.9952, 0.9907, 0.0011], ["Ga", 0.1641, 0.3272, 0.0009], ["Ga", 0.3271, 0.6595, 0.9982], ["Ga", 0.3283, 0.1565, 0.0013], ["Ga", 0.4965, 0.4971, 0.0027], ["Ga", 0.6612, 0.8261, 0.0003], ["Ga", 0.496, 0.993, 0.9978], ["Ga", 0.6664, 0.3255, 0.9971], ["Ga", 0.8291, 0.6577, 0.999], ["Ga", 0.8279, 0.1594, 0.0], ["N", 0.1631, 0.6594, 0.014], ["N", 0.3303, 0.9918, 0.0132], ["N", 0.1626, 0.1592, 0.0136], ["N", 0.3285, 0.4945, 0.0141], ["N", 0.4953, 0.8276, 0.0127], ["N", 0.4974, 0.3269, 0.0125], ["N", 0.6646, 0.6626, 0.014], ["N", 0.8292, 0.9933, 0.0133], ["N", 0.6614, 0.1589, 0.0127], ["N", 0.8277, 0.4916, 0.0136], ["N", 0.9952, 0.8258, 0.0139], ["N", 0.9961, 0.3258, 0.0132], ["Ga", 0.1663, 0.6656, 0.0551], ["Ga", 0.3332, 0.9982, 0.0551], ["Ga", 0.1663, 0.1659, 0.0556], ["Ga", 0.3325, 0.5001, 0.0556], ["Ga", 0.499, 0.8328, 0.0547], ["Ga", 0.5007, 0.3324, 0.0551], ["Ga", 0.6675, 0.6669, 0.0556], ["Ga", 0.8328, 0.9994, 0.0554], ["Ga", 0.6656, 0.1658, 0.0547], ["Ga", 0.8327, 0.4989, 0.0549], ["Ga", 0.9996, 0.8319, 0.0554], ["Ga", 0.9994, 0.3329, 0.0551], ["N", 0.0, 0.5, 0.069], ["N", 0.1667, 0.8333, 0.069], ["N", 0.0, 0.0, 0.069], ["N", 0.1667, 0.3333, 0.069], ["N", 0.3333, 0.6667, 0.069], ["N", 0.3333, 0.1667, 0.069], ["N", 0.5, 0.5, 0.069], ["N", 0.6667, 0.8333, 0.069], ["N", 0.5, 0.0, 0.069], ["N", 0.6667, 0.3333, 0.069], ["N", 0.8333, 0.6667, 0.069], ["N", 0.8333, 0.1667, 0.069], ["Ga", 0.0, 0.5, 0.1107], ["Ga", 0.1667, 0.8333, 0.1107], ["Ga", 0.0, 0.0, 0.1107], ["Ga", 0.1667, 0.3333, 0.1107], ["Ga", 0.3333, 0.6667, 0.1107], ["Ga", 0.3333, 0.1667, 0.1107], ["Ga", 0.5, 0.5, 0.1107], ["Ga", 0.6667, 0.8333, 0.1107], ["Ga", 0.5, 0.0, 0.1107], ["Ga", 0.6667, 0.3333, 0.1107], ["Ga", 0.8333, 0.6667, 0.1107], ["Ga", 0.8333, 0.1667, 0.1107], ["N", 0.1667, 0.6667, 0.1243], ["N", 0.3333, 1.0, 0.1243], ["N", 0.1667, 0.1667, 0.1243], ["N", 0.3333, 0.5, 0.1243], ["N", 0.5, 0.8333, 0.1243], ["N", 0.5, 0.3333, 0.1243], ["N", 0.6667, 0.6667, 0.1243], ["N", 0.8333, 1.0, 0.1243], ["N", 0.6667, 0.1667, 0.1243], ["N", 0.8333, 0.5, 0.1243], ["N", 0.0, 0.8333, 0.1243], ["N", 1.0, 0.3333, 0.1243], ["Ga", 0.1667, 0.6667, 0.166], ["Ga", 0.3333, 1.0, 0.166], ["Ga", 0.1667, 0.1667, 0.166], ["Ga", 0.3333, 0.5, 0.166], ["Ga", 0.5, 0.8333, 0.166], ["Ga", 0.5, 0.3333, 0.166], ["Ga", 0.6667, 0.6667, 0.166], ["Ga", 0.8333, 1.0, 0.166], ["Ga", 0.6667, 0.1667, 0.166], ["Ga", 0.8333, 0.5, 0.166], ["Ga", 0.0, 0.8333, 0.166], ["Ga", 1.0, 0.3333, 0.166], ["N", 0.0, 0.5, 0.1797], ["N", 0.1667, 0.8333, 0.1797], ["N", 0.0, 0.0, 0.1797], ["N", 0.1667, 0.3333, 0.1797], ["N", 0.3333, 0.6667, 0.1797], ["N", 0.3333, 0.1667, 0.1797], ["N", 0.5, 0.5, 0.1797], ["N", 0.6667, 0.8333, 0.1797], ["N", 0.5, 0.0, 0.1797], ["N", 0.6667, 0.3333, 0.1797], ["N", 0.8333, 0.6667, 0.1797], ["N", 0.8333, 0.1667, 0.1797], ["Ga", 0.0, 0.5, 0.2214], ["Ga", 0.1667, 0.8333, 0.2214], ["Ga", 0.0, 0.0, 0.2214], ["Ga", 0.1667, 0.3333, 0.2214], ["Ga", 0.3333, 0.6667, 0.2214], ["Ga", 0.3333, 0.1667, 0.2214], ["Ga", 0.5, 0.5, 0.2214], ["Ga", 0.6667, 0.8333, 0.2214], ["Ga", 0.5, 0.0, 0.2214], ["Ga", 0.6667, 0.3333, 0.2214], ["Ga", 0.8333, 0.6667, 0.2214], ["Ga", 0.8333, 0.1667, 0.2214], ["N", 0.1667, 0.6667, 0.235], ["N", 0.3333, 1.0, 0.235], ["N", 0.1667, 0.1667, 0.235], ["N", 0.3333, 0.5, 0.235], ["N", 0.5, 0.8333, 0.235], ["N", 0.5, 0.3333, 0.235], ["N", 0.6667, 0.6667, 0.235], ["N", 0.8333, 1.0, 0.235], ["N", 0.6667, 0.1667, 0.235], ["N", 0.8333, 0.5, 0.235], ["N", 0.0, 0.8333, 0.235], ["N", 1.0, 0.3333, 0.235], ["H", 0.3333, 1.0, 0.2568], ["H", 0.1667, 0.1667, 0.2568], ["H", 0.3333, 0.5, 0.2568], ["H", 0.5, 0.8333, 0.2568], ["H", 0.6667, 0.6667, 0.2568], ["H", 0.6667, 0.1667, 0.2568], ["H", 0.8333, 0.5, 0.2568], ["H", 0.0, 0.8333, 0.2568], ["H", 1.0, 0.3333, 0.2568], ["N", 0.069, 0.0442, 0.8067], ["Sc", 0.5962, 0.582, 0.7149], ["Sc", 0.5034, 0.2698, 0.8155], ["Sc", 0.3212, 0.9263, 0.78], ["O", 0.9922, 0.9871, 0.9599], ["O", 0.6696, 0.5103, 0.6816], ["O", 0.3569, 0.3069, 0.9121], ["O", 0.1505, 0.1718, 0.8663], ["Sc", 0.6808, 0.181, 0.6633], ["Sc", 0.3161, 0.1594, 0.8817], ["O", 0.9839, 0.9347, 0.7335], ["O", 0.3233, 0.0337, 0.7391], ["O", 0.1727, 0.0087, 0.9113], ["O", 0.652, 0.0132, 0.6918], ["Sc", 0.3498, 0.0226, 0.6603], ["Sc", 0.8326, 0.669, 0.8806], ["N", 0.9868, 0.4818, 0.9593], ["O", 0.034, 0.7118, 0.6868], ["Sc", 0.9804, 0.99, 0.8761], ["O", 0.8307, 0.3559, 0.6867], ["Sc", 0.3041, 0.96, 0.9375], ["N", 0.3243, 0.6488, 0.958], ["Sc", 0.51, 0.483, 0.8833], ["O", 0.8313, 0.8211, 0.9086], ["O", 0.6592, 0.8217, 0.9597], ["O", 0.8457, 0.2011, 0.639], ["Sc", 0.0041, 0.3459, 0.6641], ["O", 0.0322, 0.224, 0.6933], ["O", 0.4124, 0.3114, 0.8498], ["O", 0.1873, 0.5148, 0.6847], ["O", 0.781, 0.5689, 0.7337], ["O", 0.16, 0.3803, 0.8283], ["O", 0.4022, 0.5426, 0.7365], ["Sc", 0.3521, 0.5228, 0.6603], ["O", 0.8541, 0.3244, 0.9083], ["Sc", 0.4933, 0.0142, 0.7182], ["O", 0.1667, 0.3455, 0.6382], ["Sc", 0.4135, 0.3997, 0.7662], ["Sc", 0.2079, 0.2329, 0.8262], ["O", 0.5956, 0.4397, 0.7929], ["Sc", 0.4921, 0.3329, 0.9462], ["O", 0.5195, 0.0146, 0.6385], ["Sc", 0.3438, 0.1955, 0.7144], ["O", 0.466, 0.6033, 0.7922], ["Sc", 0.6398, 0.0793, 0.7758], ["O", 0.3238, 0.1513, 0.9603], ["La", 0.846, 0.0328, 0.7234], ["N", 0.4928, 0.6316, 0.9087], ["La", 0.03, 0.3341, 0.8721], ["N", 0.8409, 0.0112, 0.8513], ["N", 0.8267, 0.7741, 0.7983], ["O", 0.15, 0.4546, 0.913], ["La", 0.6353, 0.1526, 0.9177], ["O", 0.5139, 0.372, 0.7325], ["O", 0.1129, 0.574, 0.8586], ["Sc", 0.8213, 0.9892, 0.9375], ["La", 0.6322, 0.8247, 0.871], ["Sc", 0.6663, 0.6717, 0.6518], ["N", 0.5329, 0.6744, 0.6819], ["Sc", 0.656, 0.6574, 0.938], ["O", 0.4983, 0.5012, 0.6347], ["Sc", 0.8266, 0.485, 0.9374], ["O", 0.3336, 0.2265, 0.793], ["O", 0.3335, 0.3474, 0.685], ["N", 0.2444, 0.8451, 0.8236], ["O", 0.4724, 0.8116, 0.8388], ["N", 0.1035, 0.8389, 0.768], ["Sc", 0.4724, 0.8077, 0.9335], ["Sc", 0.6422, 0.617, 0.8126], ["Sc", 0.5086, 0.3383, 0.6582], ["N", 0.6532, 0.3097, 0.9561], ["O", 0.0183, 0.0132, 0.6368], ["Sc", 0.324, 0.4932, 0.9354], ["O", 0.6792, 0.347, 0.6377], ["Sc", 0.9858, 0.8104, 0.9392], ["O", 0.6591, 0.9623, 0.912], ["O", 0.8057, 0.0494, 0.7726], ["N", 0.4741, 0.8951, 0.7574], ["Sc", 0.5092, 0.7273, 0.7574], ["O", 0.1876, 0.8428, 0.6373], ["N", 0.3062, 0.8144, 0.9087], ["O", 0.3532, 0.859, 0.6874], ["O", 0.4849, 0.9821, 0.957], ["O", 0.9825, 0.6552, 0.9091], ["N", 0.1827, 0.019, 0.6861], ["Sc", 0.5291, 0.8469, 0.6647], ["Sc", 0.9885, 0.3201, 0.9405], ["Sc", 0.1892, 0.6865, 0.6661], ["N", 0.0025, 0.8178, 0.8599], ["Sc", 0.6895, 0.3644, 0.7199], ["O", 0.9891, 0.1379, 0.9137], ["Sc", 0.1683, 0.1726, 0.6599], ["O", 0.6599, 0.1871, 0.7404], ["N", 0.5111, 0.0925, 0.8055], ["Sc", 0.8633, 0.9774, 0.8086], ["Sc", 0.0452, 0.8436, 0.815], ["O", 0.6634, 0.8394, 0.6357], ["N", 0.3392, 0.1795, 0.6377], ["Sc", 0.8521, 0.5316, 0.6634], ["O", 0.4643, 0.1062, 0.8761], ["La", 0.2692, 0.627, 0.8223], ["Sc", 0.1545, 0.6445, 0.9369], ["Sc", 0.1303, 0.8736, 0.7196], ["Sc", 0.4353, 0.971, 0.8415], ["N", 0.8541, 0.6879, 0.6388], ["Sc", 0.0302, 0.8564, 0.6565], ["N", 0.5102, 0.1854, 0.6881], ["O", 0.1653, 0.3145, 0.9603], ["Sc", 0.2145, 0.3809, 0.7156], ["O", 0.4918, 0.4984, 0.9619], ["N", 0.1507, 0.8132, 0.9594], ["O", 0.3444, 0.6846, 0.6388], ["N", 0.8202, 0.6519, 0.9587], ["N", 0.6565, 0.6213, 0.8562], ["O", 0.8246, 0.1454, 0.9597], ["Sc", 0.8684, 0.7465, 0.757], ["O", 0.6893, 0.7658, 0.7389], ["Sc", 0.1428, 0.7517, 0.8764], ["Sc", 0.1536, 0.1491, 0.9375], ["Sc", 0.1501, 0.067, 0.767], ["O", 0.0155, 0.5213, 0.6405], ["O", 0.6586, 0.4916, 0.9105], ["N", 0.224, 0.2491, 0.7428]]}, "structure_after_r2scan": {"lattice_angstrom": [[9.567, 5.524, 0.0], [-9.567, 5.524, 0.0], [0.0, 0.0, 46.923]], "sites_fractional": [["Ga", 0.0045, 0.5076, 0.5998], ["Ga", 0.1737, 0.8404, 0.597], ["Ga", 0.0039, 0.0078, 0.5978], ["Ga", 0.1683, 0.3389, 0.5983], ["Ga", 0.3382, 0.6755, 0.5984], ["Ga", 0.3359, 0.1733, 0.5987], ["Ga", 0.5017, 0.5031, 0.5948], ["Ga", 0.6708, 0.8428, 0.597], ["Ga", 0.5058, 0.0077, 0.5986], ["Ga", 0.672, 0.3402, 0.598], ["Ga", 0.8411, 0.6753, 0.5989], ["Ga", 0.8379, 0.175, 0.5998], ["N", 0.1702, 0.6713, 0.5849], ["N", 0.3394, 0.0069, 0.5844], ["N", 0.1697, 0.1743, 0.5841], ["N", 0.3346, 0.5067, 0.5845], ["N", 0.5024, 0.8402, 0.5842], ["N", 0.5049, 0.3377, 0.5836], ["N", 0.6715, 0.6735, 0.5844], ["N", 0.8379, 0.0093, 0.5847], ["N", 0.6716, 0.173, 0.5848], ["N", 0.8391, 0.5068, 0.5849], ["N", 0.0068, 0.8416, 0.5842], ["N", 0.0029, 0.3411, 0.5851], ["Ga", 0.1667, 0.6667, 0.5429], ["Ga", 0.3346, 0.0012, 0.5429], ["Ga", 0.1672, 0.1677, 0.5428], ["Ga", 0.3326, 0.5006, 0.5426], ["Ga", 0.4999, 0.8343, 0.5427], ["Ga", 0.5006, 0.3329, 0.5424], ["Ga", 0.6682, 0.668, 0.5426], ["Ga", 0.8344, 0.002, 0.5429], ["Ga", 0.6674, 0.1673, 0.5431], ["Ga", 0.8344, 0.5009, 0.5431], ["Ga", 0.0008, 0.8344, 0.5427], ["Ga", 0.0001, 0.3343, 0.5433], ["N", 0.0, 0.5, 0.529], ["N", 0.1667, 0.8333, 0.529], ["N", 0.0, 0.0, 0.529], ["N", 0.1667, 0.3333, 0.529], ["N", 0.3333, 0.6667, 0.529], ["N", 0.3333, 0.1667, 0.529], ["N", 0.5, 0.5, 0.529], ["N", 0.6667, 0.8333, 0.529], ["N", 0.5, 0.0, 0.529], ["N", 0.6667, 0.3333, 0.529], ["N", 0.8333, 0.6667, 0.529], ["N", 0.8333, 0.1667, 0.529], ["Ga", 0.0, 0.5, 0.4873], ["Ga", 0.1667, 0.8333, 0.4873], ["Ga", 0.0, 0.0, 0.4873], ["Ga", 0.1667, 0.3333, 0.4873], ["Ga", 0.3333, 0.6667, 0.4873], ["Ga", 0.3333, 0.1667, 0.4873], ["Ga", 0.5, 0.5, 0.4873], ["Ga", 0.6667, 0.8333, 0.4873], ["Ga", 0.5, 0.0, 0.4873], ["Ga", 0.6667, 0.3333, 0.4873], ["Ga", 0.8333, 0.6667, 0.4873], ["Ga", 0.8333, 0.1667, 0.4873], ["N", 0.1667, 0.6667, 0.4736], ["N", 0.3333, 1.0, 0.4736], ["N", 0.1667, 0.1667, 0.4736], ["N", 0.3333, 0.5, 0.4736], ["N", 0.5, 0.8333, 0.4736], ["N", 0.5, 0.3333, 0.4736], ["N", 0.6667, 0.6667, 0.4736], ["N", 0.8333, 1.0, 0.4736], ["N", 0.6667, 0.1667, 0.4736], ["N", 0.8333, 0.5, 0.4736], ["N", 0.0, 0.8333, 0.4736], ["N", 1.0, 0.3333, 0.4736], ["Ga", 0.1667, 0.6667, 0.4319], ["Ga", 0.3333, 1.0, 0.4319], ["Ga", 0.1667, 0.1667, 0.4319], ["Ga", 0.3333, 0.5, 0.4319], ["Ga", 0.5, 0.8333, 0.4319], ["Ga", 0.5, 0.3333, 0.4319], ["Ga", 0.6667, 0.6667, 0.4319], ["Ga", 0.8333, 1.0, 0.4319], ["Ga", 0.6667, 0.1667, 0.4319], ["Ga", 0.8333, 0.5, 0.4319], ["Ga", 0.0, 0.8333, 0.4319], ["Ga", 1.0, 0.3333, 0.4319], ["N", 0.0, 0.5, 0.4183], ["N", 0.1667, 0.8333, 0.4183], ["N", 0.0, 0.0, 0.4183], ["N", 0.1667, 0.3333, 0.4183], ["N", 0.3333, 0.6667, 0.4183], ["N", 0.3333, 0.1667, 0.4183], ["N", 0.5, 0.5, 0.4183], ["N", 0.6667, 0.8333, 0.4183], ["N", 0.5, 0.0, 0.4183], ["N", 0.6667, 0.3333, 0.4183], ["N", 0.8333, 0.6667, 0.4183], ["N", 0.8333, 0.1667, 0.4183], ["Ga", 0.0, 0.5, 0.3766], ["Ga", 0.1667, 0.8333, 0.3766], ["Ga", 0.0, 0.0, 0.3766], ["Ga", 0.1667, 0.3333, 0.3766], ["Ga", 0.3333, 0.6667, 0.3766], ["Ga", 0.3333, 0.1667, 0.3766], ["Ga", 0.5, 0.5, 0.3766], ["Ga", 0.6667, 0.8333, 0.3766], ["Ga", 0.5, 0.0, 0.3766], ["Ga", 0.6667, 0.3333, 0.3766], ["Ga", 0.8333, 0.6667, 0.3766], ["Ga", 0.8333, 0.1667, 0.3766], ["N", 0.1667, 0.6667, 0.3629], ["N", 0.3333, 1.0, 0.3629], ["N", 0.1667, 0.1667, 0.3629], ["N", 0.3333, 0.5, 0.3629], ["N", 0.5, 0.8333, 0.3629], ["N", 0.5, 0.3333, 0.3629], ["N", 0.6667, 0.6667, 0.3629], ["N", 0.8333, 1.0, 0.3629], ["N", 0.6667, 0.1667, 0.3629], ["N", 0.8333, 0.5, 0.3629], ["N", 0.0, 0.8333, 0.3629], ["N", 1.0, 0.3333, 0.3629], ["H", 0.3333, 1.0, 0.3412], ["H", 0.1667, 0.1667, 0.3412], ["H", 0.3333, 0.5, 0.3412], ["H", 0.5, 0.8333, 0.3412], ["H", 0.6667, 0.6667, 0.3412], ["H", 0.6667, 0.1667, 0.3412], ["H", 0.8333, 0.5, 0.3412], ["H", 0.0, 0.8333, 0.3412], ["H", 1.0, 0.3333, 0.3412], ["Ga", 0.9956, 0.4953, 0.9992], ["Ga", 0.1605, 0.8236, 0.9992], ["Ga", 0.9951, 0.991, 0.001], ["Ga", 0.1638, 0.3276, 0.001], ["Ga", 0.3269, 0.6599, 0.9982], ["Ga", 0.329, 0.1578, 0.0008], ["Ga", 0.496, 0.4968, 0.0026], ["Ga", 0.6608, 0.8263, 0.0004], ["Ga", 0.4957, 0.9934, 0.9977], ["Ga", 0.6658, 0.3256, 0.9972], ["Ga", 0.8287, 0.6581, 0.9988], ["Ga", 0.8278, 0.1596, 0.0001], ["N", 0.163, 0.6602, 0.014], ["N", 0.3304, 0.9928, 0.013], ["N", 0.1629, 0.1595, 0.0135], ["N", 0.3284, 0.4947, 0.0141], ["N", 0.4953, 0.8284, 0.0128], ["N", 0.4972, 0.3273, 0.0128], ["N", 0.6639, 0.6626, 0.014], ["N", 0.8292, 0.9935, 0.0134], ["N", 0.6613, 0.1588, 0.0128], ["N", 0.8275, 0.4921, 0.0136], ["N", 0.9952, 0.8262, 0.0139], ["N", 0.996, 0.326, 0.0134], ["Ga", 0.1662, 0.6658, 0.0549], ["Ga", 0.3332, 0.9983, 0.0548], ["Ga", 0.1663, 0.1659, 0.0554], ["Ga", 0.3324, 0.5001, 0.0555], ["Ga", 0.4989, 0.8329, 0.0546], ["Ga", 0.5006, 0.3324, 0.0549], ["Ga", 0.6675, 0.6669, 0.0554], ["Ga", 0.8328, 0.9994, 0.0552], ["Ga", 0.6655, 0.1658, 0.0546], ["Ga", 0.8326, 0.499, 0.0547], ["Ga", 0.9995, 0.8318, 0.0552], ["Ga", 0.9994, 0.333, 0.055], ["N", 0.0, 0.5, 0.069], ["N", 0.1667, 0.8333, 0.069], ["N", 0.0, 0.0, 0.069], ["N", 0.1667, 0.3333, 0.069], ["N", 0.3333, 0.6667, 0.069], ["N", 0.3333, 0.1667, 0.069], ["N", 0.5, 0.5, 0.069], ["N", 0.6667, 0.8333, 0.069], ["N", 0.5, 0.0, 0.069], ["N", 0.6667, 0.3333, 0.069], ["N", 0.8333, 0.6667, 0.069], ["N", 0.8333, 0.1667, 0.069], ["Ga", 0.0, 0.5, 0.1107], ["Ga", 0.1667, 0.8333, 0.1107], ["Ga", 0.0, 0.0, 0.1107], ["Ga", 0.1667, 0.3333, 0.1107], ["Ga", 0.3333, 0.6667, 0.1107], ["Ga", 0.3333, 0.1667, 0.1107], ["Ga", 0.5, 0.5, 0.1107], ["Ga", 0.6667, 0.8333, 0.1107], ["Ga", 0.5, 0.0, 0.1107], ["Ga", 0.6667, 0.3333, 0.1107], ["Ga", 0.8333, 0.6667, 0.1107], ["Ga", 0.8333, 0.1667, 0.1107], ["N", 0.1667, 0.6667, 0.1243], ["N", 0.3333, 1.0, 0.1243], ["N", 0.1667, 0.1667, 0.1243], ["N", 0.3333, 0.5, 0.1243], ["N", 0.5, 0.8333, 0.1243], ["N", 0.5, 0.3333, 0.1243], ["N", 0.6667, 0.6667, 0.1243], ["N", 0.8333, 1.0, 0.1243], ["N", 0.6667, 0.1667, 0.1243], ["N", 0.8333, 0.5, 0.1243], ["N", 0.0, 0.8333, 0.1243], ["N", 1.0, 0.3333, 0.1243], ["Ga", 0.1667, 0.6667, 0.166], ["Ga", 0.3333, 1.0, 0.166], ["Ga", 0.1667, 0.1667, 0.166], ["Ga", 0.3333, 0.5, 0.166], ["Ga", 0.5, 0.8333, 0.166], ["Ga", 0.5, 0.3333, 0.166], ["Ga", 0.6667, 0.6667, 0.166], ["Ga", 0.8333, 1.0, 0.166], ["Ga", 0.6667, 0.1667, 0.166], ["Ga", 0.8333, 0.5, 0.166], ["Ga", 0.0, 0.8333, 0.166], ["Ga", 1.0, 0.3333, 0.166], ["N", 0.0, 0.5, 0.1797], ["N", 0.1667, 0.8333, 0.1797], ["N", 0.0, 0.0, 0.1797], ["N", 0.1667, 0.3333, 0.1797], ["N", 0.3333, 0.6667, 0.1797], ["N", 0.3333, 0.1667, 0.1797], ["N", 0.5, 0.5, 0.1797], ["N", 0.6667, 0.8333, 0.1797], ["N", 0.5, 0.0, 0.1797], ["N", 0.6667, 0.3333, 0.1797], ["N", 0.8333, 0.6667, 0.1797], ["N", 0.8333, 0.1667, 0.1797], ["Ga", 0.0, 0.5, 0.2214], ["Ga", 0.1667, 0.8333, 0.2214], ["Ga", 0.0, 0.0, 0.2214], ["Ga", 0.1667, 0.3333, 0.2214], ["Ga", 0.3333, 0.6667, 0.2214], ["Ga", 0.3333, 0.1667, 0.2214], ["Ga", 0.5, 0.5, 0.2214], ["Ga", 0.6667, 0.8333, 0.2214], ["Ga", 0.5, 0.0, 0.2214], ["Ga", 0.6667, 0.3333, 0.2214], ["Ga", 0.8333, 0.6667, 0.2214], ["Ga", 0.8333, 0.1667, 0.2214], ["N", 0.1667, 0.6667, 0.235], ["N", 0.3333, 1.0, 0.235], ["N", 0.1667, 0.1667, 0.235], ["N", 0.3333, 0.5, 0.235], ["N", 0.5, 0.8333, 0.235], ["N", 0.5, 0.3333, 0.235], ["N", 0.6667, 0.6667, 0.235], ["N", 0.8333, 1.0, 0.235], ["N", 0.6667, 0.1667, 0.235], ["N", 0.8333, 0.5, 0.235], ["N", 0.0, 0.8333, 0.235], ["N", 1.0, 0.3333, 0.235], ["H", 0.3333, 1.0, 0.2568], ["H", 0.1667, 0.1667, 0.2568], ["H", 0.3333, 0.5, 0.2568], ["H", 0.5, 0.8333, 0.2568], ["H", 0.6667, 0.6667, 0.2568], ["H", 0.6667, 0.1667, 0.2568], ["H", 0.8333, 0.5, 0.2568], ["H", 0.0, 0.8333, 0.2568], ["H", 1.0, 0.3333, 0.2568], ["N", 0.0675, 0.0478, 0.8069], ["Sc", 0.5935, 0.5841, 0.7152], ["Sc", 0.501, 0.2729, 0.8154], ["Sc", 0.3173, 0.9301, 0.7807], ["O", 0.9916, 0.987, 0.9603], ["O", 0.6691, 0.5122, 0.682], ["O", 0.3508, 0.3069, 0.9122], ["O", 0.1468, 0.1726, 0.8663], ["Sc", 0.6795, 0.1821, 0.6637], ["Sc", 0.3103, 0.1592, 0.882], ["O", 0.9825, 0.9381, 0.7336], ["O", 0.3178, 0.036, 0.7398], ["O", 0.1673, 0.0067, 0.9115], ["O", 0.6485, 0.0148, 0.6923], ["Sc", 0.3482, 0.0237, 0.6606], ["Sc", 0.8304, 0.6694, 0.8809], ["N", 0.9853, 0.4815, 0.9595], ["O", 0.0314, 0.7125, 0.6866], ["Sc", 0.9766, 0.9904, 0.8765], ["O", 0.8301, 0.3573, 0.6868], ["Sc", 0.3034, 0.9605, 0.9367], ["N", 0.3227, 0.648, 0.9583], ["Sc", 0.5067, 0.4801, 0.8833], ["O", 0.8285, 0.8209, 0.9089], ["O", 0.658, 0.8212, 0.9601], ["O", 0.8437, 0.2028, 0.639], ["Sc", 0.0017, 0.3473, 0.6644], ["O", 0.0322, 0.2268, 0.6935], ["O", 0.4094, 0.3083, 0.8501], ["O", 0.1857, 0.5169, 0.6848], ["O", 0.7801, 0.5718, 0.7343], ["O", 0.1641, 0.3867, 0.8289], ["O", 0.4008, 0.5465, 0.7369], ["Sc", 0.3487, 0.5221, 0.6601], ["O", 0.8545, 0.327, 0.9084], ["Sc", 0.491, 0.0169, 0.7188], ["O", 0.1652, 0.347, 0.6383], ["Sc", 0.4131, 0.4041, 0.7665], ["Sc", 0.2077, 0.2352, 0.8264], ["O", 0.5941, 0.4432, 0.7929], ["Sc", 0.4942, 0.3359, 0.945], ["O", 0.5172, 0.0156, 0.6387], ["Sc", 0.3432, 0.1988, 0.7146], ["O", 0.4653, 0.6085, 0.7925], ["Sc", 0.636, 0.083, 0.7762], ["O", 0.325, 0.1536, 0.9601], ["La", 0.8443, 0.0357, 0.7243], ["N", 0.4908, 0.6294, 0.909], ["La", 0.0312, 0.3377, 0.872], ["N", 0.8375, 0.0099, 0.8518], ["N", 0.8229, 0.7788, 0.7987], ["O", 0.1486, 0.4555, 0.9133], ["La", 0.6378, 0.154, 0.9176], ["O", 0.5126, 0.3755, 0.7328], ["O", 0.1074, 0.5741, 0.8587], ["Sc", 0.8201, 0.9881, 0.9375], ["La", 0.6285, 0.8235, 0.871], ["Sc", 0.6639, 0.6719, 0.652], ["N", 0.5291, 0.6739, 0.682], ["Sc", 0.6543, 0.6582, 0.938], ["O", 0.497, 0.5024, 0.6347], ["Sc", 0.8258, 0.4858, 0.9374], ["O", 0.3314, 0.2272, 0.7929], ["O", 0.3329, 0.3498, 0.6854], ["N", 0.2409, 0.8506, 0.8249], ["O", 0.4638, 0.8113, 0.8405], ["N", 0.0996, 0.8394, 0.7686], ["Sc", 0.4689, 0.8074, 0.9333], ["Sc", 0.6398, 0.6191, 0.8128], ["Sc", 0.5074, 0.3405, 0.6588], ["N", 0.6529, 0.3109, 0.9565], ["O", 0.016, 0.0143, 0.6372], ["Sc", 0.3218, 0.4915, 0.9353], ["O", 0.6771, 0.3484, 0.638], ["Sc", 0.9856, 0.8117, 0.9385], ["O", 0.657, 0.9609, 0.9124], ["O", 0.8027, 0.0548, 0.7733], ["N", 0.4705, 0.899, 0.7582], ["Sc", 0.5088, 0.732, 0.7578], ["O", 0.1868, 0.8448, 0.6373], ["N", 0.3019, 0.811, 0.909], ["O", 0.3503, 0.8606, 0.6876], ["O", 0.4822, 0.9809, 0.9572], ["O", 0.9794, 0.6555, 0.9089], ["N", 0.18, 0.0206, 0.6864], ["Sc", 0.5265, 0.8476, 0.6649], ["Sc", 0.987, 0.3193, 0.9404], ["Sc", 0.1878, 0.6881, 0.6664], ["N", 0.9982, 0.8185, 0.8604], ["Sc", 0.6884, 0.3689, 0.7201], ["O", 0.9877, 0.1384, 0.9142], ["Sc", 0.1647, 0.1733, 0.6607], ["O", 0.6551, 0.1907, 0.7409], ["N", 0.5104, 0.0953, 0.8069], ["Sc", 0.8616, 0.9819, 0.809], ["Sc", 0.0411, 0.8467, 0.8156], ["O", 0.6617, 0.8401, 0.636], ["N", 0.3373, 0.181, 0.6383], ["Sc", 0.8514, 0.5333, 0.6637], ["O", 0.4573, 0.1023, 0.8792], ["La", 0.264, 0.6304, 0.822], ["Sc", 0.1531, 0.6439, 0.9367], ["Sc", 0.1271, 0.875, 0.7201], ["Sc", 0.4324, 0.9738, 0.8428], ["N", 0.8527, 0.6887, 0.6389], ["Sc", 0.0295, 0.8574, 0.6566], ["N", 0.5079, 0.1876, 0.6884], ["O", 0.163, 0.3144, 0.9606], ["Sc", 0.2146, 0.3855, 0.7157], ["O", 0.4903, 0.4964, 0.9622], ["N", 0.1502, 0.8144, 0.9592], ["O", 0.3428, 0.6857, 0.6389], ["N", 0.82, 0.6532, 0.9587], ["N", 0.6531, 0.6199, 0.8566], ["O", 0.8251, 0.145, 0.9601], ["Sc", 0.8661, 0.75, 0.7575], ["O", 0.6871, 0.7693, 0.7388], ["Sc", 0.1406, 0.7536, 0.8759], ["Sc", 0.1524, 0.1497, 0.9377], ["Sc", 0.1495, 0.0711, 0.767], ["O", 0.0144, 0.5227, 0.6405], ["O", 0.6531, 0.4875, 0.9112], ["N", 0.224, 0.2537, 0.7431]]}, "definitions": "The barrier for holes is the channel's valence edge less the insulator's, and that for electrons is the insulator's conduction edge less the channel's. By our own rule, the glass's valence edge passes over one filled level for every 20 anions, which in oxides usually puts it 0.2 to 0.7 eV under the highest, and with nitrogen can put it further. Its conduction edge passes over up to as many empty levels that are spread over fewer than ten atoms.", "run_times": ["r²SCAN and HSE06 on the channel's crystal (4 atoms): 11 s on 16 vCPUs (Intel Xeon).", "melt, quench and vibrations of the glass with PET-MAD, 6 runs (106 atoms): 1,883 to 1,983 s each on 4 vCPUs (AMD EPYC).", "r²SCAN relaxation of the glass in the DFT code, 6 runs (106 atoms): 200 to 492 s each on 16 vCPUs (AMD EPYC, Intel Xeon).", "levels of the glass in the DFT code, once with HSE06 and twice with dielectric-dependent PBE0, 6 runs (106 atoms): 253 to 581 s each on 16 vCPUs (AMD EPYC, Intel Xeon).", "melt and quench of the insulator on the channel with PET-MAD, 10 runs (291 atoms): 718 to 1,603 s each on 16 vCPUs (AMD EPYC, Intel Xeon).", "r²SCAN relaxation of the stack in the DFT code, 10 runs (381 atoms): 400 to 1,155 s each on 16 vCPUs (AMD EPYC, Intel Xeon)."]}